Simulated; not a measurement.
{"formula": "V2S", "space_group": "P4/nmm", "property": "optical response and colour of a metal", "method": {"name": "r²SCAN+rVV10", "program": "dft", "known_error": "In our tests on 21 metals, its reflectance near 633 nm missed the measured one by 4 percentage points in the median, but by 19 to 28 in copper, TiN and AuAl₂, and in an earlier test by 38 in VN."}, "notes": ["The spectrum is that of independent particles, without local fields or spin–orbit coupling. The free electrons' damping isn't calculated, but taken as 0.1 eV. The transitions between bands are smeared by 0.1 eV, and their lifetimes, which would smooth peaks and dips, are left out.", "A reflectance is a flat surface's at normal incidence, and the colour is that of its mirror reflection in daylight. They and ε are means over polarisations. The film is free-standing and has that mean ε, and the sunlight is AM1.5G. The sphere is far smaller than the wavelength, and a value for a range is a mean over photon energy. The dip is the lowest clear local minimum from 390 to 750 nm, and its place is only rough.", "These are the figures of the magnetic order that is given, and can change much with that order. The plasma energy and colour can be far off if the moments are false. Local fields would change ε most for light polarised perpendicular to its layers.", "The lowest plasmon is taken as the first energy at which ε₁ rises through zero with an ε₂ under 2, or under 5 if that zero is sharp. The strongest peak of energy loss can lie far higher. Over 8 eV ε₁ often grazes zero, so the plasmon can be many eV wide, and another zero could have counted. Its energy hasn't been tested against measurement."], "caution": "The crystal's structure or ground state is in some doubt; see the notes after the results.", "structure": {"origin_choice": 2, "cell": {"a": 3.075, "c": 9.043}, "sites": [["V", "2c", 0.25, 0.25, 0.0757], ["V", "2c", 0.25, 0.25, 0.7545], ["S", "2c", 0.25, 0.25, 0.3511]], "relaxed_in": "r²SCAN+rVV10", "starting_structure": "a guess, made by putting other elements into a structure that a learned potential had relaxed, and scaling its cell"}, "values": {"unscreened_plasma_energy_of_free_electrons_eV": 2.32, "least_unscreened_plasma_energy_over_polarisations_eV": 1.33, "polarisation_of_plasmon_and_onset": "across c", "lowest_plasmon_eV": 22.46, "interband_onset_eV": null, "reflectance_percent": {"450 nm": 48, "550 nm": 49, "633 nm": 50, "650 nm": 50}, "permittivity_at_633_nm": {"ε1": 3.0, "ε2": 19}, "dip_in_reflectance": {"wavelength_nm": 430, "reflectance_percent": 46}, "interband_ε2": {"0.5 eV": 93, "0.75 eV": 56, "1 eV": 49, "1.25 eV": 32, "1.5 eV": 22, "2 eV": 18, "3 eV": 17, "5 eV": 8.1}, "colour_CIELAB": {"L*": 76, "a*": -1, "b*": 2, "C*": 2}, "sunlight_absorbed_by_an_opaque_piece_percent": 43, "daylight_through_a_10_nm_film_percent": 25, "width_of_hyperbolic_range_eV": 0.0, "absorption_of_a_small_sphere_in_water_um2_per_um3": {"400 to 700 nm": 13, "700 to 1350 nm": 5.2}, "mean_interband_ε2_from_800_to_2500_nm": 46}, "ground_state": {"method": "r²SCAN+rVV10", "program": "dft", "energy_above_hull_meV_per_atom": 151, "magnetic_order": "antiferromagnetic", "kind_of_order_is_decided_in_this_method": false}, "notes_on_the_results": {"notes": ["The free electrons' plasma energy is 2.32 eV (2.7 across c and 1.3 along c). The plasmon is given for light polarised across c, where the crystal conducts best. That polarisation's ε₁ first rises through zero at 0.21 eV, but with an ε₂ of 209 that is too damped to count as a plasmon. The lowest zero that is sharp, or has little loss, is the plasmon at 22.46 eV.", "For light polarised across c, the ε₂ of the transitions between bands is already over 1 at 0.3 eV, the lowest energy that is looked at, so no onset is given. A clear window, in which it stays under 1 just above the plasmon, is looked for only where the plasmon lies under 5 eV.", "At 633 nm, depending on the polarisation, it reflects 52% across c and 45% along c, a contrast of 7 points.", "The absorption of a small sphere of it in water has no strong, clear peak between 0.5 and 5 eV, but rises to 66 μm² per μm³ by 5 eV. The sphere's plasmon needs ε₁ near −3.5 and a small ε₂.", "From 6.17 eV to 7.91 eV, ε₁ is negative for one polarisation and positive for another, and that is the widest of several such stretches. But to count as hyperbolic it has to be larger in size than ε₂ in both, and no such range is 0.05 eV wide. Within that stretch it comes nearest at 6.92 eV, where ε is −2.1 + 4.0i across c and 1.6 + 5.0i along c.", "The remaining notes are on the crystal's structure and ground state.", "The magnetic order is undecided, since the lowest states are too close to rank with confidence. DFT often gives a metal weak moments that the real one lacks, so this one's may not be real."]}, "run_times": {"this_property": ["r²SCAN+rVV10 single point with independent-particle optics (12 atoms, 512 k-points, 93 empty bands, spin-polarised): 27 min on 16 vCPUs (AMD EPYC)."]}}